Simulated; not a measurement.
{"formula": "SnC5ONH4SCl", "space_group": "P-1", "property": "Bader charges", "method": {"name": "r²SCAN+rVV10, with Bader's analysis of the density", "program": "our DFT code", "known_error": "In our tests on over 100 crystals, our DFT code's and VASP's mean charges of an element differed by 0.01 e in the median, and by about 0.3 e at most, in perchlorates, where our DFT code's match a calculation with all the electrons."}, "notes": ["Sites are numbered by element in the order of the structure's list, and are given only where an element's atoms differ by 0.05 e or more.", "A Bader charge is not an oxidation state: in a salt it's usually smaller, and in an alloy it also counts how the atoms share the space.", "Our own script averages the atoms' charges, and gives any maximum of the density on a bond between two like atoms of a non-metal or metalloid to those atoms.", "The values leave out spin–orbit coupling.", "The remaining notes are on the crystal's structure and ground state.", "In a crystal of molecules, the gap in r²SCAN+rVV10 was typically 35 to 45% narrower than by G₀W₀ in our tests."], "values": {"mean_charges_e": {"N": -0.74, "H": 0.12, "Sn": 1.25, "C": 0.13, "O": -0.72, "S": -0.21, "Cl": -0.7}, "charges_of_unlike_sites_e": {"H1": 0.11, "H2": 0.09, "H3": 0.15, "H4": 0.12, "C1": 0.03, "C2": 0.21, "C3": 0.4, "C4": -0.01, "C5": 0.01}, "mean_basin_volumes_Å3": {"N": 9.4, "H": 6.0, "Sn": 27.4, "C": 10.3, "O": 14.7, "S": 26.9, "Cl": 32.5}}, "structure": {"cell": {"a": 5.775, "b": 7.457, "c": 9.275, "alpha": 79.6, "beta": 74.41, "gamma": 83.49}, "sites": [["N", "2i", 0.1293, 0.0284, 0.176], ["H", "2i", 0.1049, 0.3572, 0.8821], ["H", "2i", 0.3265, 0.6206, 0.9692], ["H", "2i", 0.3916, 0.1273, 0.9876], ["H", "2i", 0.4544, 0.8339, 0.7276], ["Sn", "2i", 0.2219, 0.7202, 0.4354], ["C", "2i", 0.0426, 0.2691, 0.989], ["C", "2i", 0.1055, 0.9691, 0.741], ["C", "2i", 0.2026, 0.1437, 0.0443], ["C", "2i", 0.1976, 0.7202, 0.9283], ["C", "2i", 0.2693, 0.8379, 0.7943], ["O", "2i", 0.2978, 0.9097, 0.22], ["S", "2i", 0.194, 0.1244, 0.5785], ["Cl", "2i", 0.1833, 0.4606, 0.2947]], "relaxed_in": "r²SCAN+rVV10", "starting_structure": "a measured one from the Crystallography Open Database"}, "ground_state": {"method": "r²SCAN+rVV10", "program": "our DFT code", "energy_above_hull_meV_per_atom": 376, "magnetic_order": "none"}, "run_times": {"this_property": ["Our DFT code, r²SCAN+rVV10 single point with Bader charges (28 atoms, 112 k-points): 19 s on 16 vCPUs (AMD EPYC)."]}}